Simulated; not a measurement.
{"formula": "KLiYF5", "space_group": "P2_1/c", "property": "point defect", "of": {"defect": "Mg on Li's site"}, "method": {"name": "DD-RSH-CAM supercell at one k-point, with the atoms held where r²SCAN left them after a search in PBEsol, and corrected for its size", "program": "VASP 6.6.1, with our DFT code for the band gap and the permittivities, and pydefect 0.10.1 for the correction", "known_error": "Seventeen donors' levels were 0.19 eV from measured ones on average, but the six deeper than 0.1 eV were 0.4 off and the worst 1.7."}, "notes": ["Charges from +1 to −3 were calculated, in a supercell of 96 atoms whose images lie 10.6 Å apart. There, at one mean-value k-point, away from Γ, VASP relaxed 20 defect structures with PBEsol, and then, with r²SCAN, the best at each charge that the defect held. A relaxation stops, often at its first step in the second functional, once it is predicted to gain under 4 meV more in the first or 8 meV in the second, and that gain is counted. One that runs out of steps may have up to 50 meV left. The size correction (after Kumagai and Oba) uses a static permittivity of 6.5 to 6.7 by axis.", "In our tests on seven alkali halides, DD-RSH-CAM's gap was within 0.45 eV of the measured one in five, and 0.8 and 1.3 eV too wide in the two fluorides. So this gap may be too wide, and levels may lie nearer one edge or both than is given.", "The remaining notes are on the crystal's structure and ground state.", "The gap of a halide in r²SCAN is typically 25 to 35% too narrow, by our tests."], "caution": "Some of these results are doubtful; see the notes after them.", "values": {"host_band_gap_eV": 13.69, "stable_charges": null, "transition_levels": [{"charges": "+1/-1", "above_valence_band_eV": null, "below_conduction_band_eV": null}, {"charges": "-1/-3", "above_valence_band_eV": null, "below_conduction_band_eV": null}]}, "structure": {"cell": {"a": 6.447, "b": 11.697, "c": 6.269, "beta": 113.58}, "sites": [["K", "4e", 0.0551, 0.1508, 0.0408], ["Li", "4e", 0.4394, 0.745, 0.5391], ["Y", "4e", 0.3176, 0.5026, 0.18], ["F", "4e", 0.044, 0.5095, 0.8249], ["F", "4e", 0.276, 0.6966, 0.2218], ["F", "4e", 0.2908, 0.175, 0.7834], ["F", "4e", 0.3345, 0.5331, 0.549], ["F", "4e", 0.4619, 0.1058, 0.4627]], "relaxed_in": "r²SCAN", "starting_structure": "a measured one from the Crystallography Open Database"}, "ground_state": {"method": "r²SCAN", "program": "our DFT code", "energy_above_hull_meV_per_atom": 0, "magnetic_order": "none"}, "notes_on_the_results": {"notes": ["VASP then ran DD-RSH-CAM on five of the defect's structures and on the perfect cell, with the atoms held. Those are the states that were stable in r²SCAN or might become so, and the hybrid hasn't tested any other charge. The valence-band top is the perfect cell's highest level, moved by r²SCAN's step from its k-point to the true top, and the gap of 13.7 eV is DD-RSH-CAM's by our DFT code. DD-RSH-CAM's share of exact exchange falls from 100% at short range to 47% at long range, which is the inverse of the crystal's electronic permittivity, and is half way between at 0.3 Å.", "The study in r²SCAN has these doubts. At a charge of −1, but for the move of the conduction-band bottom to HSE06's, electrons are bound hardly more deeply than in the perfect crystal, if at all, and may lie on the host. So that charge isn't counted. At a charge of −2, but for the move of the conduction-band bottom to HSE06's, electrons are bound hardly more deeply than in the perfect crystal, if at all, and may lie on the host. So that charge isn't counted. Whether a charge more negative than +1 is stable isn't known, since that turns on an energy that this method can't give. The hybrid ran only on its structures, so a level beside a charge of −1 and −2 isn't settled here either.", "As the Fermi level rises through the gap, the defect's charge seems to go from +1 to −1, then −3. (+1/−1) isn't settled, and came out 11.46 eV above the valence-band top and 2.23 eV below the conduction-band bottom. It takes more than one electron at once (negative U), and there the charge 0 lies 0.13 eV higher. (−1/−3) isn't settled, and came out 12.64 eV above the valence-band top and 1.04 eV below the conduction-band bottom. It takes more than one electron at once, but there the charge −2 lies 0.08 eV higher, so near that a negative U isn't shown.", "Counting from the valence-band top, the study from r²SCAN's energies, in HSE06's gap of 9.6 eV, has (+1/−1) at 8.46 eV; (−1/−2) at 9.55 eV; (−2/−3) at 9.56 eV. That puts (+1/−1) 1.10 eV, (−1/−2) 0.02 eV and (−2/−3) 0.01 eV below HSE06's conduction-band bottom. Not all of that study's levels are settled.", "At a charge of +1, it has 5 F at 1.89 to 2.02 Å, where Li had 4 F at 1.84 to 1.96 Å. At a charge of −1, it has 3 F at 1.98 to 2.12 Å, where Li had 4 F at 1.84 to 1.96 Å (of which 1 F is now 3.57 Å away), and one F atom has moved 1.8 Å away from the defect's site. At a charge of −3, it has 2 F at 2.01 to 2.04 Å, where Li had 4 F at 1.84 to 1.96 Å (of which 2 F are now 2.91 to 3.89 Å away), and lies 0.3 Å off the site, and 2 F atoms have moved 1.8 to 2.1 Å off their sites.", "This Mg has its usual valence at a charge of +1, so at −1 and −3 the last electrons may be trapped on the host's atoms beside it, or lie in its own 3s shell. Only the nearest neighbours are listed, so longer bonds may be left out."]}, "run_times": {"this_property": ["Our DFT code, r²SCAN DFPT permittivity and Born charges with their ground state (32 atoms, 24 k-points, further k-points of its own for the field's response): 25 s on 16 vCPUs (AMD EPYC).", "Our DFT code, RPA@r²SCAN dielectric matrix at one q-point with its ground state (32 atoms, 3 k-points, 1,808 empty bands, 150 eV screening cutoff): 2.2 min on 16 vCPUs (Intel Xeon).", "Our DFT code, DD-RSH-CAM single point (32 atoms, 12 k-points): 1.9 min on 16 vCPUs (Intel Xeon).", "Our DFT code, DD-RSH-CAM's screened stand-in single point with band energies (32 atoms, 12 k-points, bands at 3 k-points): 2.2 min on 16 vCPUs (Intel Xeon).", "Our DFT code, r²SCAN single point (32 atoms, 24 k-points): 24 s on 4 vCPUs (Intel Xeon).", "Our DFT code, HSE06 single point with band energies (32 atoms, 12 k-points, bands at 3 k-points): 2.0 min on 16 vCPUs (Intel Xeon).", "Our DFT code, r²SCAN single point with band energies (32 atoms, 48 k-points, bands at 4 k-points): 14 s on 16 vCPUs (Intel Xeon).", "Our DFT code, r²SCAN DFPT Γ-point phonons, permittivity and Born charges with their ground state (32 atoms, 24 k-points, further k-points of its own for the field's response): 87 s on 16 vCPUs (AMD EPYC).", "pydefect, finite-size charge corrections, 25 runs: 2 to 4 s each on 4 vCPUs (AMD EPYC), summing to 57 s.", "Its runs, timed or not, include those on the perfect crystal, and the semilocal search for the defect's structures."]}}